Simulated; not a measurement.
{"formula": "SrZr3O4F6", "space_group": "Fm-3m", "property": "electronic permittivity and Born charges", "method": {"name": "HSE06 perturbation theory, with the ions held, on the structure from r²SCAN", "program": "dft", "known_error": "In our tests of HSE06 on 19 crystals without moments, the electronic permittivity was typically 2% from the measured one, and at worst 35% too low."}, "notes": ["The indices and the reflectance, at normal incidence, hold well below the gap and above the vibrations, and the polarisability is by Clausius and Mossotti's relation.", "Tensors have x along a and y in the plane of a and b, and a Born tensor is that of the atom at its site's listed position, with a row for each direction of the field.", "The structure's stability wasn't tested in HSE06.", "The remaining notes are on the crystal's structure and ground state.", "The gap in r²SCAN is typically 20 to 30% too narrow, by our tests."], "values": {"electronic_permittivity": 3.28, "refractive_index": 1.81, "principal_refractive_indices": [1.812, 1.812, 1.812], "birefringence": 0.0, "reflectance_below_the_gap": 0.083, "electronic_polarisability_Å3_per_formula_unit": 16.8, "electronic_permittivity_tensor": [[3.28, 0, 0], [0, 3.28, 0], [0, 0, 3.28]], "born_charges_e": [{"site": "Sr", "mean": 2.67}, {"site": "Zr", "mean": 4.88, "tensor": [[5.29, 0, 0], [0, 4.67, 0], [0, 0, 4.67]]}, {"site": "O", "mean": -2.11, "tensor": [[-2.11, 0.11, 0.11], [0.11, -2.11, 0.11], [0.11, 0.11, -2.11]]}, {"site": "F", "mean": -1.48, "tensor": [[-0.86, 0, 0], [0, -1.79, 1.0], [0, 1.0, -1.79]]}]}, "structure": {"cell": {"a": 10.927}, "sites": [["Sr", "8c", 0.25, 0.25, 0.25], ["Zr", "24e", 0.278, 0, 0], ["O", "32f", 0.3839, 0.3839, 0.3839], ["F", "48h", 0, 0.1646, 0.1646]], "relaxed_in": "r²SCAN", "starting_structure": "a guess, made by putting other elements into another crystal's structure, and relaxing or resizing it with learned potentials"}, "ground_state": {"method": "r²SCAN", "program": "dft", "energy_above_hull_meV_per_atom": 0, "magnetic_order": "none"}, "run_times": {"this_property": ["HSE06 single point (28 atoms, 2×2×2 k-mesh): 10 s on 16 vCPUs (Intel Xeon).", "HSE06 DFPT permittivity and Born charges with their ground state (28 atoms, 2×2×2 k-mesh, further k-points of its own for the field's response): 43 s on 16 vCPUs (Intel Xeon).", "Together these used 14 vCPU-minutes."]}}